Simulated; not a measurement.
{"formula": "Zn3BeO4", "space_group": "Pmn2_1", "property": "point defect", "of": {"defect": "Zn vacancy", "site": ["Zn", "2a", 0, 0.1536, 0]}, "method": {"name": "r²SCAN supercell at one k-point, searched from several starting structures in PBEsol, corrected for its size, and set against HSE06's band edges", "program": "VASP 6.6.1, with our DFT code for the band edges and the permittivity, and pydefect 0.10.1 for the correction", "known_error": "This sort of defect wasn't checked systematically, but donors' levels deeper than 0.1 eV were 0.4 eV from measured ones on average, and anion vacancies' 0.6 eV, and localised holes were up to 0.8 eV too deep; formation energies were 0.5 eV off for Schottky and Frenkel pairs, nearly all in halides, and a like calculation of neutral oxygen vacancies was 0.8 eV off."}, "notes": ["At a charge of 0 or above, the vacancy's holes can bond the anions around it in many ways. So further starting structures brought those anions together, or moved one towards the empty site. The most promising new structures, if any, were also relaxed in r²SCAN, and count where it finds them clearly lower. A still lower one isn't ruled out.", "Each charge's spin was chosen at a k-point that splits degenerate levels, and in PBEsol unless another came close there, so a higher one may be the true one. Only the nearest neighbours are listed, so longer bonds may be left out. HSE06 often makes so wide a gap too narrow, by a few tenths of an eV or, in the widest, by over 2 eV, so levels may lie further from one edge or both than is given, and one just inside the true gap may be missed. The edges' error also passes into the formation energies of charged states, and of those with a shallow or localised carrier.", "The remaining notes are on the crystal's structure and ground state.", "The gap of an oxide of Zn, Cd, In or tetravalent Sn in r²SCAN is often half the real one."], "caution": "Some of these results are doubtful; see the notes after them.", "structure": {"cell": {"a": 6.163, "b": 5.35, "c": 5.011}, "sites": [["Zn", "2a", 0, 0.1536, 0], ["Zn", "4b", 0.2476, 0.3283, 0.4979], ["Be", "2a", 0, 0.8273, 0.4966], ["O", "2a", 0, 0.1199, 0.6066], ["O", "2a", 0, 0.8229, 0.1689], ["O", "4b", 0.2231, 0.6817, 0.6047]], "relaxed_in": "r²SCAN", "starting_structure": "a calculated one from the Alexandria database"}, "values": {"host_band_gap_eV": 3.48, "stable_charges": [2, -1, -2], "transition_levels": [{"charges": "+2/-1", "above_valence_band_eV": null, "below_conduction_band_eV": null}, {"charges": "-1/-2", "above_valence_band_eV": 1.67, "below_conduction_band_eV": 1.81, "kind": "hole localised at the defect"}], "formation_energy_with_fermi_level_at_valence_band_top_eV": {"+2": 3.51, "+1": 4.15, "0": 4.74, "-1": 4.91, "-2": 6.58}, "formation_energy_with_fermi_level_in_mid_gap_eV": 3.09, "growth_for_these_energies": {"favours_the_defect": "most", "chemical_potentials_from_elements_at_0_K_eV": {"Zn": -2.17}, "in_equilibrium_with": ["the phases into which the crystal would decompose, in its place", "O₂ gas at 1000 K and 1 bar", "solid ZnO from the Materials Project"]}, "opposite_growth": {"chemical_potentials_from_elements_at_0_K_eV": {"Zn": 0.0}, "in_equilibrium_with": ["the phases into which the crystal would decompose, in its place", "elemental Zn"], "adds_to_formation_energy_eV": 2.17}, "unpaired_electrons": {"+2": 2, "-1": 1, "-2": 0}, "capture_of_a_carrier": {"charge_before": -1, "captures": "electron", "zero_phonon_line_eV": 1.81, "relaxation_energy_eV": 0.78, "mean_phonon_energy_meV": 71, "huang_rhys_factor": 11.0, "classical_barrier_to_nonradiative_capture_eV": 0.34, "emission_peak_if_radiative_eV": 1.03, "emission_width_at_300_K_eV": 0.59}}, "ground_state": {"method": "r²SCAN", "program": "our DFT code", "energy_above_hull_meV_per_atom": 23, "magnetic_order": "none"}, "notes_on_the_results": {"notes": ["Charges from +2 to −2 were calculated, in a supercell of 64 atoms whose images lie 9.6 Å apart. There, at one mean-value k-point, away from Γ, VASP relaxed 34 defect structures with PBEsol, and then, with r²SCAN, the best at each charge that the defect held. A relaxation stops, often at its first step in the second functional, once it is predicted to gain under 4 meV more in the first or 8 meV in the second, and that gain is counted. One that runs out of steps may have up to 50 meV left. The size correction (after Kumagai and Oba) uses a static permittivity of 8.3 to 9.0 by axis. Of two sites it is on the one that is lowest at a charge of −2, by 0.30 eV in PBEsol. Its other charges were started only there, and on another site its levels may differ.", "Aligned by the mean electrostatic potential, HSE06's valence-band top lies 0.93 eV below r²SCAN's, and its conduction-band bottom 0.34 eV above r²SCAN's, whose gap is 2.22 eV with the supercell's settings. Unless it is said below, a deep level stays put while those edges move, so its depth changes by that edge's shift.", "The level (+2/−1) isn't settled, since if the localised hole comes out too deep, it comes out too near the valence band. The crossing (+2/−2) doesn't depend on that, and lies 0.77 eV above the valence-band top. At the level (−1/−2) the hole is localised on a single O (one with 1 Be and 2 Zn neighbours). Its energy is taken from the orbital that it empties, in the distorted cell with that orbital filled, since r²SCAN would spread it out, and moves with the valence-band top from r²SCAN to HSE06.", "At a charge of −2, its 4 nearest O (at first 1.96 to 1.99 Å away) move about 0.2 Å outwards. At a charge of +2, with two unpaired electrons and 78% of the atoms' spin on three O, one O atom nearby moves 2.0 Å, into the empty site, and then has 1 O at 1.39 Å. At a charge of −1 the defect has the localised hole. 72% of its orbital is on one O. The O's bond to Be, of 1.57 Å, lengthens by 0.13 Å, and its 2 bonds to Zn, of 1.87 Å, lengthen by 0.07 Å.", "At a charge of 0 it or the atoms near it can rearrange, but the best such structure that was found misses being stable by 0.30 eV where it comes nearest: one O atom nearby moves 1.4 Å towards the site, and then has 1 O at 1.53 Å.", "These energies put the crystal 23 meV per atom above its competing phases of other formulas, which is within the functional's error, so it is taken as level with them, which narrows the chemical potentials' range or fixes them.", "At a charge of −1 the defect can capture an electron from the conduction-band bottom, which frees 1.81 eV. The atoms then move, by 1.7 amu^½ Å in mass-weighted distance, and give 0.78 eV to phonons, so the emission peaks at 1.03 eV. Of that relaxation, 0.31 eV is the correction for the cell's size, mostly for the ions' polarisation beyond it. The motion and its forces are only those within the cell. By the forces that set off that motion, the phonons' mean energy is 71 meV, and so the Huang–Rhys factor is 11. That makes the band 0.56 eV wide at half its height in the cold, and 0.59 eV at 300 K. The two states' parabolas cross 0.34 eV up, which is the classical barrier to capture without light. Any error in HSE06's gap passes into these energies. Stiff modes rule the phonons' mean energy, so the Huang–Rhys factor is a lower bound. In our tests in GaN, this method's emission peaks were 0.15 to 0.9 eV too low.", "These numbers aren't settled, and are only for information. Counted from the valence-band top, the runs put the level (+2/−1) at 0.47 eV.", "O₂ is taken as no richer than at 1000 K and 1 bar, and all else is at 0 K. With the Fermi level less than 0.20 eV below the conduction-band bottom its energy is below zero, so it would form until it had pushed the Fermi level back.", "The remaining notes are on the crystal's structure and ground state.", "Learned potentials relaxed some other structures of this formula and put them higher, and DFT didn't calculate them, so one may still be lower."]}, "run_times": {"this_property": ["Our DFT code, r²SCAN single point (16 atoms, 72 k-points): 12 s on 4 vCPUs (AMD EPYC).", "Our DFT code, HSE06 single point (16 atoms, 64 k-points): 37 s on 16 vCPUs (AMD EPYC).", "Our DFT code, r²SCAN single point with band energies (16 atoms, 108 k-points, bands at 4 k-points): 17 s on 4 vCPUs (AMD EPYC).", "Our DFT code, r²SCAN DFPT Γ-point phonons, permittivity and Born charges with their ground state (16 atoms, 96 k-points, further k-points of its own for the field's response): 62 s on 16 vCPUs (AMD EPYC).", "pydefect, finite-size charge corrections, 35 runs: 1 to 4 s each on 4 vCPUs, summing to 80 s.", "Its runs, timed or not, include those on the perfect crystal, and any on an element, but not those behind its hull of competing phases."]}}